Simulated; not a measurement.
{"formula": "Ba2InSnO6", "space_group": "Fm-3m", "property": "band gap", "method": {"name": "HSE06, without phonons or spin–orbit coupling", "program": "dft", "known_error": "In our tests HSE06 and r²SCAN disagreed on which magnets are half-metals, as on Co₂MnSi and Co₂FeSi, and we have no test of one spin's gap against measurement."}, "notes": ["HSE06 exaggerates a metal's splitting of the spins, and can make a half-metal of one that really has no such gap, or no moments.", "The calculation keeps the crystal's symmetry, so it could miss a gap that needs orbitals or charges to order, or atoms to pair.", "The remaining notes are on the crystal's structure and ground state.", "r²SCAN can give a metal moments that are too large, or that the real one lacks, and can choose the wrong order."], "caution": "The crystal's structure or ground state is in some doubt; see the notes after the results.", "structure": {"cell": {"a": 8.389}, "sites": [["Ba", "8c", 0.25, 0.25, 0.25], ["In", "4a", 0, 0, 0], ["Sn", "4b", 0.5, 0.5, 0.5], ["O", "24e", 0.2554, 0, 0]], "relaxed_in": "r²SCAN", "starting_structure": "a calculated one from the Alexandria database"}, "values": {"band_gap_eV": 0.0, "gap_of_one_spin_eV": 3.78, "sizes_of_the_largest_moments_within_atomic_spheres_μB": {"O": 0.18}}, "ground_state": {"method": "r²SCAN", "program": "dft", "energy_above_hull_meV_per_atom": 64, "band_gap_eV": 0.0, "band_gap_with_spin_orbit_eV": 0.0, "magnetic_order": "ferromagnetic"}, "notes_on_the_results": {"notes": ["It is a half-metal in HSE06: the majority spin has a gap of 3.78 eV, with the Fermi level about 0.3 eV above the gap's lower edge.", "In r²SCAN it is a half-metal too.", "The remaining notes are on the crystal's structure and ground state.", "The crystal's carriers and moments are those of holes in its anions' p bands. A functional without exact exchange spreads such holes too far, and so can a hybrid on the same symmetric structure. A real crystal would probably trap them, on single anions or in bonds between two, and not be a magnetic metal."]}, "run_times": {"this_property": ["HSE06 single point with band energies (10 atoms, 5×5×5 k-mesh, bands at 6 k-points, spin-polarised): 35 s on 16 vCPUs (AMD EPYC)."]}}